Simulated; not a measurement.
{"formula": "Ba2Bi2O7", "space_group": "Imma", "property": "point defect", "of": {"defect": "Sn on Bi's site", "site": ["Bi", "4d", 0.25, 0.25, 0.75]}, "method": {"name": "r²SCAN supercell at one k-point, searched from several starting structures in PBEsol, relaxed in VASP, given its energies by single points in our DFT code, corrected for its size, and set against HSE06's band edges", "program": "VASP 6.6.1 for the supercells' structures, with our DFT code for their energies, our DFT code for the band edges and the permittivity, and pydefect 0.10.1 for the correction", "known_error": "Twenty-four acceptors' levels were 0.26 eV from measured ones on average, and mostly too deep; formation energies were 0.5 eV off for Schottky and Frenkel pairs, nearly all in halides, and a like calculation of neutral oxygen vacancies was 0.8 eV off. All those tests but the oxygen vacancies' had VASP's energies for the supercells, and not our DFT code's. The cells weren't relaxed again in our DFT code, which would usually change the energies only slightly."}, "notes": ["This Sn has no valence electron left to give once the defect's charge is −1, so at +1 the further holes are on the host's atoms. Only the nearest neighbours are listed, so longer bonds may be left out."], "caution": "Some of these results are doubtful; see the notes after them.", "values": {"host_band_gap_eV": 1.43, "stable_charges": [1, -1], "transition_levels": [{"charges": "+1/-1", "above_valence_band_eV": null, "below_conduction_band_eV": null}], "formation_energy_with_fermi_level_at_valence_band_top_eV": {"+1": null, "-1": 2.4}, "formation_energy_with_fermi_level_in_mid_gap_eV": null, "growth_for_these_energies": {"chemical_potentials_from_elements_at_0_K_eV": {"Sn": -5.33, "Bi": -2.98}, "in_equilibrium_with": ["solid BaBiO₃ from the Materials Project", "solid BaSnO₃ from the Materials Project"]}}, "structure": {"cell": {"a": 8.011, "b": 11.038, "c": 8.175}, "sites": [["Ba", "4a", 0, 0, 0], ["Ba", "4c", 0.25, 0.25, 0.25], ["Bi", "4b", 0, 0, 0.5], ["Bi", "4d", 0.25, 0.25, 0.75], ["O", "4e", 0, 0.25, 0.8512], ["O", "8h", 0, 0.0915, 0.2851], ["O", "16j", 0.204, 0.1192, 0.5673]], "relaxed_in": "r²SCAN", "starting_structure": "a guess, made by putting other elements into another crystal's structure, and relaxing or resizing it with learned potentials"}, "ground_state": {"method": "r²SCAN", "program": "our DFT code", "energy_above_hull_meV_per_atom": 0, "magnetic_order": "none"}, "notes_on_the_results": {"notes": ["Charges from +1 to −1 were calculated, in a supercell of 88 atoms whose images lie 11.4 Å apart. There, at one mean-value k-point, away from Γ, VASP relaxed ten defect structures with PBEsol, and then, with r²SCAN, the best at each charge that the defect held. A relaxation stops, often at its first step in the second functional, once it is predicted to gain under 4 meV more in the first or 8 meV in the second, and that gain is counted. One that runs out of steps may have up to 50 meV left. The size correction (after Kumagai and Oba) uses a static permittivity of 16.5 to 19.4 by axis. Of two sites it is on the one that is lowest at a charge of −1, by 0.20 eV in PBEsol. Its other charges were started only there, and on another site its levels may differ.", "Aligned by the mean electrostatic potential, HSE06's valence-band top lies 0.79 eV below r²SCAN's, and its conduction-band bottom 0.14 eV above r²SCAN's, whose gap is 0.50 eV with the supercell's settings. These values leave out spin–orbit coupling, which widens the ground state's gap by 0.03 eV. Unless it is said below, a deep level stays put while those edges move, so its depth changes by that edge's shift.", "The formation energies and levels are from single points in our DFT code with r²SCAN, at the same k-point, on the structures that VASP relaxed: the perfect cell's and the defect's at charges of +1, 0 and −1. The elements' energies are our DFT code's too, as the chemical potentials are. The structures, the spins and the orbitals that decide which states count are VASP's. So are r²SCAN's own gap and band edges above.", "At a charge of −1, it has 6 O at 2.07 to 2.14 Å, where Bi had 6 O at 2.11 to 2.17 Å. At a charge of +1, it has 6 O at 1.97 to 2.16 Å, where Bi had 6 O at 2.11 to 2.17 Å, and lies 0.3 Å off the site, and one O atom has moved 0.8 Å off its site, and two O have formed a bond of 1.56 Å.", "By these energies the crystal can't form from O₂ at 1000 K and 1 bar (−1.10 eV for O), so the growth that needs the least of that gas is taken, whether or not it is the best.", "Not every starting structure settled in the search for a distortion that traps a hole at a charge of −1, so a lower state at a charge of 0 may have been missed.", "These further numbers aren't settled. At a charge of 0 the search for a trapped hole found one that is bound by 0.65 eV, but its level reached the gap's other edge, where this method can't follow it. The distortion that traps the hole costs 0.75 eV, so that its light would peak at 0.03 eV.", "With two or more holes, this defect may have a lower structure than the search found, since two O atoms can then bond, and not every pair was tried. So the values that this is likeliest to change aren't given, and the others are for the structures that were found.", "The remaining notes are on the crystal's structure and ground state.", "At its size, the gap in r²SCAN is typically 20 to 40% too narrow, by our tests, and can be under half the real one."]}, "run_times": {"this_property": ["Our DFT code, r²SCAN single point (22 atoms, 3×3×3 k-mesh): 15 s on 4 vCPUs (AMD EPYC).", "Our DFT code, HSE06 single point with band energies (22 atoms, 48 k-points, bands at 3 k-points): 19 min on 16 vCPUs (AMD EPYC).", "Our DFT code, r²SCAN single point with band energies (22 atoms, 4×4×4 k-mesh, bands at 4 k-points): 18 s on 4 vCPUs (AMD EPYC).", "Our DFT code, r²SCAN DFPT Γ-point phonons, permittivity and Born charges with their ground state (22 atoms, 4×4×4 k-mesh, further k-points of its own for the field's response): 2.5 min on 16 vCPUs (AMD EPYC).", "pydefect, finite-size charge corrections, 16 runs: 2 to 4 s each on 4 vCPUs, summing to 48 s.", "Our DFT code, r²SCAN single point, 4 runs (88 atoms, 1 k-point): from 76 s to 3.0 min (spin-polarised) on 4 vCPUs (Intel Xeon), summing to 7.3 min.", "Its runs, timed or not, include those on the perfect crystal, and any on an element, but not those behind its hull of competing phases."]}}